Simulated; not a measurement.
{"formula": "BiZnO3", "space_group": "R3", "property": "point defect", "of": {"defect": "Cl on O's site", "site": ["O", "9b", 0.0138, 0.3126, 0.8756]}, "method": {"name": "DD-RSH-CAM supercell at one k-point, with the atoms held where r²SCAN left them after a search in PBEsol, and corrected for its size", "program": "VASP 6.6.1, with our DFT code for the band gap and the permittivities, and pydefect 0.10.1 for the correction", "known_error": "Seventeen donors' levels were 0.19 eV from measured ones on average, but the six deeper than 0.1 eV were 0.4 off and the worst 1.7."}, "notes": ["Charges from +1 to −1 were calculated, in a supercell of 60 atoms whose images lie 9.7 Å apart. There, at one mean-value k-point, away from Γ, VASP relaxed twelve defect structures with PBEsol, and then, with r²SCAN, the best at each charge that the defect held. A relaxation stops, often at its first step in the second functional, once it is predicted to gain under 4 meV more in the first or 8 meV in the second, and that gain is counted. One that runs out of steps may have up to 50 meV left. The size correction (after Kumagai and Oba) uses a static permittivity of 24 to 29 by axis. Of two sites it is on the one that is lowest at a charge of +1, by 0.24 eV in PBEsol. Its other charges were started only there, and on another site its levels may differ.", "Only the nearest neighbours are listed, so longer bonds may be left out.", "In our tests on nine oxides of Zn, Cd or main-group metals, DD-RSH-CAM's gap was always wider than the measured one, by 0.7 eV on average. So this gap may be too wide, and levels may lie nearer one edge or both than is given.", "The remaining notes are on the crystal's structure and ground state.", "The gap of an oxide of Zn, Cd, In or tetravalent Sn in r²SCAN is often half the real one."], "caution": "Some of these results are doubtful; see the notes after them.", "values": {"host_band_gap_eV": 2.0, "stable_charges": null, "transition_levels": [{"charges": "+1/-1", "above_valence_band_eV": null, "below_conduction_band_eV": null}]}, "structure": {"cell": {"a": 5.568, "c": 14.167}, "sites": [["Bi", "3a", 0, 0, 0], ["Bi", "3a", 0, 0, 0.2759], ["Zn", "3a", 0, 0, 0.4895], ["Zn", "3a", 0, 0, 0.771], ["O", "9b", 0.0138, 0.3126, 0.8756], ["O", "9b", 0.0292, 0.6181, 0.0458]], "relaxed_in": "r²SCAN", "starting_structure": "a calculated one from the Alexandria database"}, "ground_state": {"method": "r²SCAN", "program": "our DFT code", "energy_above_hull_meV_per_atom": 116, "magnetic_order": "none"}, "notes_on_the_results": {"notes": ["VASP then ran DD-RSH-CAM on two of the defect's structures and on the perfect cell, with the atoms held. Those are the states that were stable in r²SCAN or might become so, and the hybrid hasn't tested any other charge. The valence-band top is the perfect cell's highest level, moved by r²SCAN's step from its k-point to the true top, and the gap of 2.0 eV is DD-RSH-CAM's by our DFT code. These values leave out spin–orbit coupling, which hardly changes the ground state's gap. DD-RSH-CAM's share of exact exchange falls from 100% at short range to 16% at long range, which is the inverse of the crystal's electronic permittivity, and is half way between at 0.3 Å.", "As the Fermi level rises through the gap, the defect's charge seems to go from +1 to −1. (+1/−1) isn't settled: at a charge of 0, not every starting structure settled in the search for a distortion that traps its electron. Whatever that state's energy, the charges +1 and −1 cross 1.27 eV above the valence-band top and 0.73 eV below the conduction-band bottom, so the donor level is at least that deep. The charge of −1 may not be stable at all, since the state at a charge of 0 may lie lower.", "Counting from the valence-band top, the study from r²SCAN's energies, in HSE06's gap of 1.5 eV, has (+1/−1) unsettled at 0.96 eV.", "At a charge of +1, it has 2 Zn at 2.36 to 2.47 Å, 2 Bi at 2.55 to 2.86 Å and 1 O at 2.70 Å, where O had 2 Bi at 2.11 to 2.45 Å, 2 Zn at 2.13 to 2.26 Å and 1 O at 2.76 Å. At a charge of −1, it has 2 Zn at 2.26 to 2.42 Å, where O had 2 Bi at 2.11 to 2.45 Å and 2 Zn at 2.13 to 2.26 Å (of which 2 Bi are now 2.77 Å away), and lies 0.6 Å off the site.", "Not every starting structure settled in the search for a distortion that traps an electron at a charge of +1, so a lower state at a charge of 0 may have been missed.", "The remaining notes are on the crystal's structure and ground state.", "Another structure of this formula, one from the Materials Project in space group P2_1/c, lies 21 meV per atom below the crystal."]}, "run_times": {"this_property": ["Our DFT code, r²SCAN DFPT permittivity and Born charges with their ground state (10 atoms, 6×6×6 k-mesh, further k-points of its own for the field's response): 13 s on 16 vCPUs (AMD EPYC).", "Our DFT code, RPA@r²SCAN dielectric matrix at one q-point with its ground state (10 atoms, 4 k-points, 1,138 empty bands, 150 eV screening cutoff): 17 s on 16 vCPUs (Intel Xeon).", "Our DFT code, DD-RSH-CAM single point (10 atoms, 5×5×5 k-mesh): 58 s on 16 vCPUs (Intel Xeon).", "Our DFT code, DD-RSH-CAM's screened stand-in single point with band energies (10 atoms, 5×5×5 k-mesh, bands at 2 k-points): 73 s on 16 vCPUs (Intel Xeon).", "Our DFT code, r²SCAN single point (10 atoms, 4×4×4 k-mesh): 6 s on 4 vCPUs (Intel Xeon 6975P-C).", "Our DFT code, HSE06 single point with band energies (10 atoms, 5×5×5 k-mesh, bands at 2 k-points): 54 s on 16 vCPUs (AMD EPYC).", "Our DFT code, r²SCAN single point with band energies (10 atoms, 196 k-points, bands at 4 k-points): 9 s on 4 vCPUs (AMD EPYC).", "Our DFT code, r²SCAN DFPT Γ-point phonons, permittivity and Born charges with their ground state (10 atoms, 6×6×6 k-mesh, further k-points of its own for the field's response): 31 s on 16 vCPUs (AMD EPYC).", "pydefect, finite-size charge corrections, 13 runs: 2 to 3 s each on 4 vCPUs, summing to 28 s.", "Its runs, timed or not, include those on the perfect crystal, and the semilocal search for the defect's structures."]}}